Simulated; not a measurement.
{"formula": "Y2AgAu3Ga4", "space_group": "P-4m2", "property": "relaxed structure and formation energy", "method": {"name": "r²SCAN", "program": "our DFT code", "known_error": "On alloys and other crystals with few anions or none in our tests, it missed measured formation enthalpies by 0.05 eV per atom and volumes by 1.5% on average. Its competing phases and elements may have used any of our builds. Put on one zero, their energies agreed within 0.13 meV per atom in nine of ten, but about one magnetic run in fifty ended in another state."}, "notes": ["A learned potential took the relaxation's first steps, and DFT finished it. No distortion of lower symmetry was looked for, except any that an order of spins or orbitals brings, so the crystal may be unstable against one.", "The values with spin–orbit coupling rest on a further run, with no atom moved. All the others leave it out. In our tests on six compounds, our DFT code and VASP differed by 0.01 eV per atom on average in the coupling's effect on the formation energy.", "The hull is built from a list of measured and predicted phases of these elements, in the same method. Most of those were relaxed by a learned potential and then loosely by DFT, which in a few left the potential's cell as it was.", "In our tests the cohesive energies of 22 transition metals missed by 0.4 eV per atom on average, and a compound carries its elements' errors in proportion.", "The states at the Fermi level are averaged over about 0.1 eV.", "A label such as Au1 counts that element's sites, in the structure's order.", "The formation energy is relative to hcp Y (ferromagnetic in r²SCAN, unlike the real metal; the moments lower that metal by about 40 meV per Y atom), fcc Ag, fcc Au and α-Ga.", "Our list of phases has no other structure of this formula, so none was compared."], "structure": {"cell": {"a": 4.252, "c": 10.808}, "sites": [["Y", "2g", 0, 0.5, 0.2488], ["Ag", "1a", 0, 0, 0], ["Au", "1b", 0.5, 0.5, 0], ["Au", "2g", 0, 0.5, 0.6351], ["Ga", "1c", 0.5, 0.5, 0.5], ["Ga", "1d", 0, 0, 0.5], ["Ga", "2g", 0, 0.5, 0.8632]], "relaxed_in": "r²SCAN", "before_relaxation": {"source": "a calculated one from the Alexandria database", "space_group": "P-4m2", "cell": {"a": 4.259, "c": 11.08}, "sites": [["Y", "2g", 0, 0.5, 0.2482], ["Ag", "1a", 0, 0, 0], ["Au", "1b", 0.5, 0.5, 0], ["Au", "2g", 0, 0.5, 0.6384], ["Ga", "1c", 0.5, 0.5, 0.5], ["Ga", "1d", 0, 0, 0.5], ["Ga", "2g", 0, 0.5, 0.8628]]}}, "values": {"formation_energy_eV_per_atom": -0.613, "energy_above_hull_meV_per_atom": 19, "cohesive_energy_eV_per_atom": 3.89, "band_gap_eV": 0.0, "states_at_fermi_level_per_eV_per_atom": 0.43, "unenhanced_sommerfeld_coefficient_mJ_per_K2_per_mol_of_atoms": 1.02, "density_g_per_cm3": 9.82, "volume_Å3_per_atom": 19.54, "magnetic_order": "none", "formation_energy_with_spin_orbit_eV_per_atom": -0.636, "band_gap_with_spin_orbit_eV": 0.0, "states_at_fermi_level_with_spin_orbit_per_eV_per_atom": 0.43, "dimensions_of_bonding": 3, "is_polar": false, "nearest_neighbours_Å": {"Au–Ga": 2.46, "Ag–Ga": 2.59, "Y–Ga": 3.24}, "neighbours": {"Y": "8 Ga (4 at 3.24 and 4 at 3.45 Å), 6 Au (4 at 3.26 and 2 at 3.43 Å) and 2 Ag at 3.43 Å", "Ag": "4 Ga at 2.59 Å, 4 Au at 3.01 Å and 4 Y at 3.43 Å [distorted cuboctahedron]", "Au1": "4 Ga at 2.59 Å, 4 Ag at 3.01 Å and 4 Y at 3.43 Å [distorted cuboctahedron]", "Au2": "5 Ga (1 at 2.46 and 4 at 2.58 Å) and 4 Y at 3.26 Å", "Ga1 and Ga2": "4 Au at 2.58 Å, 4 Ga at 3.01 Å and 4 Y at 3.45 Å [distorted cuboctahedron]", "Ga3": "3 Au (1 at 2.46 and 2 at 2.59 Å), 2 Ag at 2.59 Å and 4 Y at 3.24 Å"}, "lowest_mixture_of_other_formulas": [{"formula": "Y2Au3Ga5", "space_group": "P-4m2", "share_of_atoms": 0.5, "formation_energy_eV_per_atom": -0.655, "structure_is_by_analogy": true}, {"formula": "YAu2Ga2", "space_group": "P4/nmm", "share_of_atoms": 0.25, "formation_energy_eV_per_atom": -0.667, "structure_is_from": "OQMD"}, {"formula": "YAuGa", "space_group": "Imm2", "share_of_atoms": 0.15, "formation_energy_eV_per_atom": -0.921, "structure_is_by_analogy": true}, {"formula": "Ag", "share_of_atoms": 0.1}], "energy_above_that_mixture_meV_per_atom": 19}, "notes_on_the_results": {"notes": ["No lower state came from starting with parallel or opposed spins."]}, "run_times": {"relaxation_and_ground_state": ["The learned potential PET-MAD, first guess at the structure, which DFT may not use (10 atoms): 12 s on 4 vCPUs (AMD EPYC).", "Our DFT code, r²SCAN single point, 8 runs (10 atoms): from 14 s (192 k-points, light settings) to 40 s (192 k-points, spin-polarised, light settings) on 4 vCPUs (AMD EPYC), summing to 3.0 min.", "Our DFT code, r²SCAN single point, 4 runs (20 atoms, spin-polarised, light settings): from 19 s (98 k-points) to 25 s (96 k-points) on 16 vCPUs, summing to 89 s.", "Our DFT code, r²SCAN relaxation (10 atoms, 196 k-points, 4 steps): 28 s on 4 vCPUs (AMD EPYC).", "Our DFT code, r²SCAN single point with band energies (10 atoms, 256 k-points, bands at 130 k-points): 16 s on 16 vCPUs (AMD EPYC).", "Our DFT code, r²SCAN single point with density of states (10 atoms, 147 k-points, 1,176-point k-mesh for the density of states): 15 s on 16 vCPUs (AMD EPYC).", "Our DFT code, r²SCAN+SOC single point with density of states (10 atoms, 147 k-points, 1,176-point k-mesh for the density of states): 36 s on 16 vCPUs (AMD EPYC).", "Together these used 56 vCPU-minutes."]}}